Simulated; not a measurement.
{"formula": "CsYHgSe3", "space_group": "Cmcm", "property": "electric field gradients and quadrupole couplings", "method": {"name": "r²SCAN+rVV10", "program": "dft", "known_error": "These runs use's own PAW data, which differ from the ground state's."}, "notes": ["The gradients are for atoms at rest. Vzz is the tensor's principal value of largest size. A coupling is the size of eQVzz/h, for the isotope's tabulated quadrupole moment Q (Stone, IAEA, INDC(NDS)-0833, 2021). A site's number counts its element's sites in the structure's order.", "Spin–orbit coupling is left out, which can move the gradients at and beside Hg. In our tests it moved some heavy elements' by next to nothing, and Bi's in Bi₂Se₃ by over half.", "We haven't compared a gradient at Hg with measurement, so the known error doesn't cover it.", "The remaining notes are on the crystal's structure and ground state.", "The gap in r²SCAN+rVV10 is typically 20 to 30% too narrow, by our tests."], "values": {"sites": {"Cs": {"Vzz_1e21_V_per_m2": 5.62, "asymmetry": 0.05, "isotope": "133Cs", "quadrupole_coupling_size_MHz": 0.466, "highest_NQR_line_MHz": 0.1}, "Y": {"Vzz_1e21_V_per_m2": 3.81, "asymmetry": 0.13}, "Hg": {"Vzz_1e21_V_per_m2": -18.7, "asymmetry": 0.3, "Vzz_axis": "along c", "isotope": "201Hg", "quadrupole_coupling_size_MHz": 175, "highest_NQR_line_MHz": 88.9}, "Se1": {"Vzz_1e21_V_per_m2": -12.0, "asymmetry": 0.61}, "Se2": {"Vzz_1e21_V_per_m2": 25.5, "asymmetry": 0.09}}}, "structure": {"cell": {"a": 4.237, "b": 15.836, "c": 11.044}, "sites": [["Cs", "4c", 0, 0.2563, 0.25], ["Y", "4a", 0, 0, 0], ["Hg", "4c", 0, 0.549, 0.25], ["Se", "4c", 0, 0.9401, 0.25], ["Se", "8f", 0, 0.3777, 0.5401]], "relaxed_in": "r²SCAN+rVV10", "starting_structure": "a measured one from the Crystallography Open Database"}, "ground_state": {"method": "r²SCAN+rVV10", "program": "dft", "energy_above_hull_meV_per_atom": 0, "magnetic_order": "none"}, "run_times": {"this_property": ["r²SCAN+rVV10 single point with electric field gradients (12 atoms, 120 k-points): 19 s on 4 vCPUs (Intel Xeon)."]}}